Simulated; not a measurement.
{"formula": "Mn4Nb2O9", "space_group": "P-3c1", "property": "relaxed structure and ground state", "method": {"name": "r²SCAN+D3", "program": "dft", "in_general": "The crystal is relaxed with density functional theory in a plane-wave PAW code, using r²SCAN+D3, with spin. That is r²SCAN, a meta-GGA functional, with the D3(BJ) correction for dispersion forces. DFT starts from a learned potential's guess (PET-MAD or PET-OMat) where that lies near the starting structure, and from the starting structure too where the guess goes far. A few collinear magnetic orders are tried wherever a moment survives, and the relaxation keeps the starting symmetry unless such an order lowers it. All this is at 0 K, for perfectly ordered crystals, without zero-point energy, spin–orbit coupling or a Hubbard U. D3 adds an attraction between pairs of atoms, whose strength goes by their elements and their numbers of neighbours. It is used with Becke–Johnson damping and without its three-body term. D4 has one, but its pair terms differ too, since they depend on charges and have other fitted numbers. In the binding between layers, chains or molecules, that difference outweighed the triples in about half of 38 crystals that we compared. For some elements the pairs' strength can change abruptly with the number of neighbours, which put steps of up to 75 meV per atom in the energies of their measured crystals as we scaled the cells. Such steps turned up with Cr, Mn, Fe, Co, Ni, Ge, Mo, Tc, Ru, Pd, In, Sn, W, Re, Tl and Pb, though seldom with some of them."}, "notes": ["The dispersion term of r²SCAN+D3 can change abruptly with an atom's number of neighbours. As we scaled measured crystals' cells, this put steps of up to 75 meV per atom in the energies of some with Mn. We didn't check this crystal or its elements' references for such a step. One could make its cell and energy wrong."], "caution": "Some of these results are doubtful; see the notes after them.", "structure": {"cell": {"a": 5.307, "c": 14.226}, "sites": [["Mn", "4d", "1/3", "2/3", 0.0164], ["Mn", "4d", "1/3", "2/3", 0.2968], ["Nb", "4c", 0, 0, 0.1405], ["O", "6f", 0.2782, 0, 0.25], ["O", "12g", 0.0226, 0.3356, 0.9154]], "relaxed_in": "r²SCAN+D3", "starting_structure": "a measured one from the Crystallography Open Database", "before_relaxation": {"space_group": "P-3c1", "cell": {"a": 5.329, "c": 14.315}, "sites": [["Mn", "4d", "1/3", "2/3", 0.019], ["Mn", "4d", "1/3", "2/3", 0.3034], ["Nb", "4c", 0, 0, 0.1426], ["O", "6f", 0.276, 0, 0.25], ["O", "12g", 0.028, 0.336, 0.914]]}}, "values": {"volume_Å3_per_atom": 11.56, "density_g_per_cm3": 5.26, "formation_energy_eV_per_atom": -2.473, "band_gap_eV": 2.1, "least_direct_gap_eV": 2.1, "magnetic_order": "antiferromagnetic", "net_spin_moment_μB_per_formula_unit": 0.0, "largest_atomic_spin_moment_μB": 4.1}, "measured": ["Measured at an unlisted temperature: a = 5.329 Å and c = 14.315 Å (Rohweder and Müller-Buschbaum, Journal of the Less Common Metals, 1988; COD 2002395). The relaxed volume is 1.4% smaller. In the measured cell, the relaxed fractional coordinates put every atom within 0.10 Å of its measured place."], "notes_on_the_results": {"notes": ["Relaxed Mn₄Nb₂O₉: space group P-3c1, 30 atoms in the primitive cell, 11.56 Å³ per atom, 5.26 g/cm³", "Neighbours: Mn1 has 6 O (3 at 2.12 and 3 at 2.23 Å) [MnO₆ octahedron, angles 83 to 101°]. Mn2 has 6 O (3 at 2.04 and 3 at 2.40 Å) [MnO₆ octahedron, uneven bonds, angles 76 to 110°]. Nb has 6 O (3 at 1.90 and 3 at 2.15 Å) [NbO₆ octahedron, uneven bonds, angles 73 to 104°]. O1 has 2 Mn at 2.04 Å and 2 Nb at 2.15 Å. O2 has 1 Nb at 1.90 Å and 3 Mn (1 at 2.12, 1 at 2.23 and 1 at 2.40 Å). The shortest Mn–Mn distance is 3.10 Å, Nb–Nb 3.12 Å and Mn–Nb 3.19 Å.", "Formation energy: −2.473 eV per atom, from antiferromagnetic δ-Mn (space group Im-3m, not its usual form), bcc Nb (space group Im-3m) and O₂ molecules.", "D3's coefficients for Mn aren't steady in this crystal. As its lengths go from 85% to 102%, their change moves D3's energy by 52 meV per atom, by the program s-dftd3. In our tests of HSE06+D3, crystals in which it moved by over 8 meV per atom typically came out 2% larger in volume than in r²SCAN+rVV10, and others 3% smaller. So this cell and its energy may be false.", "Magnetism: antiferromagnetic, with no net moment. Spins are opposed in all of the Mn1–Mn1 pairs at 3.10 Å and in none of the Mn1–Mn2 pairs at 3.12 Å. The spins form alternating (100) layers, 1.5 to 3.1 Å apart. The moments within atomic spheres, whose radii are about 0.4 of each atom's shortest bond and so grow with it, are Mn1 ±4.10, Mn2 ±4.01 μB.", "This is the lowest state found from 52 collinear starts. On the structure relaxed from parallel spins, rougher runs with fewer k-points give the states these energies in meV per Mn, by the share of pairs that are opposed: this order (none of Mn1–Mn2 at 3.11 Å, all of Mn1–Mn1 at 3.12 Å and all of Mn2–Mn2 at 6.46 Å), −67; half of Mn1–Mn2 at 3.11 Å, all of Mn1–Mn1 at 3.12 Å and all of Mn2–Mn2 at 6.46 Å, −61; half of Mn1–Mn2 at 3.11 Å, all of Mn1–Mn1 at 3.12 Å and none of Mn2–Mn2 at 6.46 Å, −61; all of Mn1–Mn2 at 3.11 Å, all of Mn1–Mn1 at 3.12 Å and all of Mn2–Mn2 at 6.46 Å, −55; parallel, 0. With each relaxed and with the full k-points, this state lies 71 meV per Mn below parallel spins. The list leaves out further states, from −55 up.", "Band gap (r²SCAN+D3): 2.10 eV, direct, at Γ."], "on_the_method": {"caveats": ["D3's coefficients for Mn aren't steady in this crystal. As its lengths go from 85% to 102%, their change moves D3's energy by 52 meV per atom, by the program s-dftd3. In our tests of HSE06+D3, crystals in which it moved by over 8 meV per atom typically came out 2% larger in volume than in r²SCAN+rVV10, and others 3% smaller. So this cell and its energy may be false.", "D3's coefficients change steeply with this crystal's size, which may have given it a false cell, energy, modulus or magnetic order."]}}, "run_times": {"this_calculation": ["The learned potential PET-OMat, first guess at the structure, which DFT may not use (30 atoms): 15 s on 4 vCPUs (Intel Xeon).", "r²SCAN+D3 single point, 11 runs (30 atoms, 36 k-points, spin-polarised): from 8 s to 33 s (both of those: light settings) on 4 vCPUs, summing to 2.9 min.", "r²SCAN+D3 single point, 44 runs (spin-polarised): from 5 s (30 atoms, 36 k-points, light settings) to 23 s (60 atoms, 18 k-points, light settings) on 16 vCPUs, summing to 6.7 min.", "r²SCAN+D3 relaxation, 2 runs (30 atoms, 36 k-points, spin-polarised): 10 s (8 steps) and 16 s (7 steps) on 16 vCPUs (AMD EPYC).", "r²SCAN+D3 single point with band energies, 2 runs (30 atoms, 144 k-points, spin-polarised): 17 s (bands at 4 k-points) and 47 s (bands at 48 k-points) on 16 vCPUs (AMD EPYC).", "s-dftd3, D3 dispersion energies at several volumes (30 atoms): 1 s on 4 vCPUs (Intel Xeon).", "Together these used 2.4 vCPU-hours."]}}